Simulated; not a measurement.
{"formula": "PrP3O9·3H2O", "space_group": "P-6", "property": "band gap under pressure", "method": {"name": "r²SCAN, from cells of slightly less and more volume with the shape and atoms relaxed, at 0 K", "program": "our DFT code", "known_error": "In our tests of r²SCAN on nine mostly stiff crystals without moments, the gap's dE/d ln V was on average 1.0 eV from the measured one and its dE/dP 7 meV per GPa, though a soft crystal's error per GPa can be many times that; none of those tests used our PAW files with 4f in the core."}, "notes": ["With 4f held in the core, the band edges are those of the other electrons, and the real crystal may have a 4f level between them.", "The remaining notes are on the crystal's structure and ground state.", "Pr is calculated as trivalent, with its 4f electrons held in the core, so their moment and levels are left out. Its PAW file is pslibrary's, regenerated with an added f projector that was set by agreement with VASP.", "Pr's filled 4f level can really lie above the anions' bands, and narrow the gap greatly.", "The gap in r²SCAN is usually too narrow, unless a real 4f level lies inside it."], "structure": {"cell": {"a": 6.672, "c": 6.137}, "sites": [["Pr", "1a", 0, 0, 0], ["H", "6l", 0.0402, 0.4929, 0.1242], ["P", "3k", 0.386, 0.279, 0.5], ["O", "3j", 0.0325, 0.3999, 0], ["O", "3k", 0.476, 0.0974, 0.5], ["O", "6l", 0.2668, 0.2617, 0.2905]], "relaxed_in": "r²SCAN", "starting_structure": "a calculated one from the Materials Project"}, "values": {"gap_slope_with_pressure_meV_per_GPa": 106, "gap_slope_with_log_volume_eV": -4.01, "least_direct_gap_slope_with_log_volume_eV": -4.66, "hydrostatic_bulk_modulus_GPa": 37.8}, "ground_state": {"method": "r²SCAN", "program": "our DFT code", "energy_above_hull_meV_per_atom": 30, "band_gap_eV": 6.14, "magnetic_order_without_4f_moments": "none"}, "notes_on_the_results": {"notes": ["With 2% less and more volume (steps of 0.02 in ln V), and the shape and atoms relaxed, the pressure changes by +0.81 and −0.70 GPa, which is a bulk modulus of 37.8 GPa. Each 1% of volume changes a by 0.52% and c by −0.04%.", "The r²SCAN gap changes by +82 meV when squeezed and by −78 meV when stretched, so dE/d ln V is −4.01 eV and dE/dP is 106.1 meV per GPa.", "The least direct gap changes by +95 meV when squeezed and by −92 meV when stretched, so its dE/d ln V is −4.66 eV and its dE/dP is 123.3 meV per GPa."]}, "run_times": {"this_property": ["Our DFT code, r²SCAN relaxation in a fixed cell, 5 runs (22 atoms, 6×6×6 k-mesh): from 11 s (2 steps) to 24 s (7 steps) on 16 vCPUs (AMD EPYC), summing to 91 s.", "Our DFT code, r²SCAN single point with band energies, 3 runs (22 atoms, 4×4×4 k-mesh, bands at 47 k-points): 8 to 10 s each on 16 vCPUs (AMD EPYC), summing to 27 s.", "Together these used 31 vCPU-minutes."]}}